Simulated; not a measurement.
{"formula": "ZrRuRhSn", "space_group": "F-43m", "property": "magnetic ground state among collinear orders", "method": {"name": "r²SCAN", "program": "dft", "known_error": "On metals with no moment on V to Ni or in an f shell in our tests, it told rightly whether a magnet has a net moment or is an antiferromagnet in 4 of 7, gave moments to 7 of 18 that have no magnetic order, and made weak magnets' moments several times too large. Its competing phases and elements may have used any of our builds. Put on one zero, their energies agreed within 0.13 meV per atom in nine of ten, but about one magnetic run in fifty ended in another state."}, "notes": ["The moments are spins alone, and a site's is that within a sphere whose radius is about 0.4 of its atom's shortest bond.", "The values with spin–orbit coupling rest on a further run, with no atom moved and the spins started along c. All the others leave it out.", "The polarisation is averaged over about 0.1 eV.", "The magnetic orders were compared without spin–orbit coupling, which is strong on Ru, and can change which is lowest.", "r²SCAN can give a metal moments that are too large, or that the real one lacks, and can choose the wrong order."], "caution": "Some of these results are doubtful; see the notes after them.", "structure": {"cell": {"a": 6.472}, "sites": [["Zr", "4a", 0, 0, 0], ["Ru", "4c", 0.25, 0.25, 0.25], ["Rh", "4d", 0.75, 0.75, 0.75], ["Sn", "4b", 0.5, 0.5, 0.5]], "relaxed_in": "r²SCAN", "starting_structure": "a calculated one from the Alexandria database"}, "values": {"magnetic_order": "ferromagnetic", "kind_of_order_is_decided_in_this_method": true, "net_moment_μB_per_formula_unit": 1.0, "magnetisation_T": 0.17, "site_moments_μB": {"Ru": 0.56, "Rh": 0.47}, "spin_polarisation_at_fermi_level_percent": 96, "whole_band_gap_of_the_insulating_spin_eV": 0.26, "with_spin_orbit": {"sizes_of_spin_moments_μB": {"Ru": 0.56, "Rh": 0.46}, "net_spin_moment_μB_per_formula_unit": 0.99}, "without_it_on_the_same_k_points": {"sizes_of_spin_moments_μB": {"Ru": 0.56, "Rh": 0.47}, "net_spin_moment_μB_per_formula_unit": 1.0}, "list_of_orders": [{"order": "parallel spins", "energy_meV_per_magnetic_atom": 0}, {"order": "spins opposed in 1/6 of the Rh–Ru pairs at 3.24 Å", "energy_meV_per_magnetic_atom": 15.5}, {"order": "spins opposed in 1/3 of the Rh–Ru pairs at 3.24 Å (0.2 μB on Rh)", "energy_meV_per_magnetic_atom": 17.1}, {"order": "no moments", "energy_meV_per_magnetic_atom": 30}]}, "ground_state": {"method": "r²SCAN", "program": "dft", "energy_above_hull_meV_per_atom": 62}, "notes_on_the_results": {"notes": ["By their coarse meshes of k-points, the list's energies can be several meV off.", "This is the lowest state found from ten collinear starts. The list's distances and energies, per Ru or Rh atom, are from rougher runs with fewer k-points, on the structure relaxed from parallel spins. With the two compared states relaxed and with the full k-points, the best other state of short period (spins opposed in 1/3 of the pairs at 3.24 Å) lies 14.5 meV per Ru or Rh atom higher. An order that turns over less often, as with two layers up and two down, or unevenly, as with one spin in four, lies closer to parallel spins, at +11.4 meV per Ru or Rh atom with the full k-points, but isn't counted as the best other state.", "It is a half-metal, with its gap in the minority spin."]}}